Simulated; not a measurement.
{"formula": "Cu3Rh3Se8", "space_group": "R-3m", "property": "plasma frequency and Fermi velocity", "method": {"name": "r²SCAN", "program": "The DFT code and BoltzTraP2 26.3.1", "known_error": "In our tests on 28 metals, its plasma frequencies missed the measured ones by 13% in the median and were mostly too high, most of all in the magnets Fe and FeSn, at 1.7 and 2.6 times the measured."}, "notes": ["BoltzTraP2 interpolated the bands from 85 irreducible k-points. The sums over the Fermi surface are at 300 K, without spin–orbit coupling. The plasma frequency is Drude's, unscreened. All electrons are taken to have one mean free path λ, which isn't calculated. Correlations that make electrons heavier are left out."], "values": {"plasma_frequency_eV": 2.2, "rms_fermi_velocity_1e5_m_per_s": 2.1, "resistivity_times_mean_free_path_1e-16_ohm_m2": 23.3, "lowest_plasma_frequency_eV": 1.85, "highest_plasma_frequency_eV": 2.36, "resistivity_times_mean_free_path_along_best_axis_1e-16_ohm_m2": 20.4, "resistivity_times_mean_free_path_along_worst_axis_1e-16_ohm_m2": 32.5}, "structure": {"cell": {"a": 7.283, "c": 17.838}, "sites": [["Cu", "3a", 0, 0, 0], ["Cu", "6c", 0, 0, 0.3766], ["Rh", "9d", 0.5, 0, 0.5], ["Se", "6c", 0, 0, 0.241], ["Se", "18h", 0.155, 0.845, 0.0868]], "relaxed_in": "r²SCAN", "starting_structure": "a calculated one from the Alexandria database"}, "ground_state": {"method": "r²SCAN", "program": "dft", "energy_above_hull_meV_per_atom": 29, "magnetic_order": "none"}, "notes_on_the_results": {"notes": ["The plasma frequency is 2.36 eV in the ab plane and 1.85 along c, with a root mean square of 2.20. On their own k-mesh, these sums have 0.82 states per eV and atom at the Fermi level.", "The resistivity times λ is 20.4 × 10⁻¹⁶ Ω m² in the ab plane and 32.5 along c, with a harmonic mean of 23.3."]}, "run_times": {"this_property": ["r²SCAN single point with band energies, 3 runs (14 atoms, 6×6×6 k-mesh): from 15 s (bands at 85 k-points) to 30 s (bands at 320 k-points) on 16 vCPUs (Intel Xeon), summing to 62 s.", "BoltzTraP2, band interpolation and Boltzmann transport, 2 runs (14 atoms, 6 bands): 4 s (44 irreducible k-points) and 4 s (85 irreducible k-points) on 4 vCPUs (Intel Xeon).", "Together these used 17 vCPU-minutes."]}}